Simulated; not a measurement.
{"formula": "YCuO2", "space_group": "P6_3/mmc", "property": "point defect", "of": {"defect": "Zr on Y's site"}, "method": {"name": "r²SCAN supercell at one k-point, searched from several starting structures in PBEsol, corrected for its size, and set against HSE06's band edges", "program": "VASP 6.6.1, with our DFT code for the band edges and the permittivity, and pydefect 0.10.1 for the correction", "known_error": "Twenty donors' levels were 0.15 eV from measured ones on average, but the seven deeper than 0.1 eV were 0.4 off and the worst 1.4; formation energies were 0.5 eV off for Schottky and Frenkel pairs, nearly all in halides, and a like calculation of neutral oxygen vacancies was 0.8 eV off."}, "notes": ["Charges from +1 to −1 were calculated, in a supercell of 72 atoms whose images lie 10.6 Å apart. There, at one mean-value k-point, away from Γ, VASP relaxed eight defect structures with PBEsol, and then, with r²SCAN, the best at each charge that the defect held. A relaxation stops, often at its first step in the second functional, once it is predicted to gain under 4 meV more in the first or 8 meV in the second, and that gain is counted. One that runs out of steps may have up to 50 meV left. The size correction (after Kumagai and Oba) uses a static permittivity of 7.7 to 11.6 by axis.", "Where Zr has a partly filled d or f shell, its levels are less sure, since r²SCAN misplaces such a shell.", "The remaining notes are on the crystal's structure and ground state.", "r²SCAN binds monovalent Cu in oxides too weakly against divalent Cu and the metal, by about 0.1 eV for each Cu atom in our test against measurement. So it makes Cu₂O unstable against CuO and Cu, though the real one is stable.", "r²SCAN puts Cu's and Ag's filled d levels too high, so such a compound's gap is typically 0.8 to 1.5 eV too narrow, and can close."], "caution": "Some of these results are doubtful; see the notes after them.", "structure": {"cell": {"a": 3.533, "c": 11.329}, "sites": [["Y", "2a", 0, 0, 0], ["Cu", "2c", "1/3", "2/3", 0.25], ["O", "4f", "1/3", "2/3", 0.0904]], "relaxed_in": "r²SCAN", "starting_structure": "a calculated one from the Materials Project"}, "values": {"host_band_gap_eV": 3.95, "stable_charges": [1, -1], "transition_levels": [{"charges": "+1/-1", "above_valence_band_eV": 2.76, "below_conduction_band_eV": 1.18}], "formation_energy_with_fermi_level_at_valence_band_top_eV": {"+1": -0.29, "0": 2.63, "-1": 5.24}, "formation_energy_with_fermi_level_in_mid_gap_eV": 1.68, "growth_for_these_energies": {"favours_the_defect": "most", "chemical_potentials_from_elements_at_0_K_eV": {"Zr": -8.36, "Y": -7.37}, "in_equilibrium_with": ["the phases into which the crystal would decompose, in its place", "elemental Cu", "solid CuO from the Materials Project", "solid Y₄Zr₃O₁₂ from the Materials Project"]}, "capture_of_a_carrier": {"charge_before": -1, "captures": "hole", "zero_phonon_line_eV": 2.6, "relaxation_energy_eV": 0.73, "mean_phonon_energy_meV": 55, "huang_rhys_factor": 13.4, "classical_barrier_to_nonradiative_capture_eV": 1.2, "emission_peak_if_radiative_eV": 1.87, "emission_width_at_300_K_eV": 0.53}}, "ground_state": {"method": "r²SCAN", "program": "our DFT code", "energy_above_hull_meV_per_atom": 20, "magnetic_order": "none"}, "notes_on_the_results": {"notes": ["Aligned by the mean electrostatic potential, HSE06's valence-band top lies 0.72 eV below r²SCAN's, and its conduction-band bottom 0.22 eV above r²SCAN's, whose gap is 3.00 eV with the supercell's settings. Unless it is said below, a deep level stays put while those edges move, so its depth changes by that edge's shift.", "The level (+1/−1) takes more than one electron at once (negative U), and there the charge 0 lies 0.16 eV higher.", "At a charge of +1, it has 6 O at 2.14 Å, where Y had 6 O at 2.28 Å. At a charge of −1, it has 6 O at 2.14 to 2.29 Å, where Y had 6 O at 2.28 Å, and lies 0.3 Å off the site.", "These energies put the crystal 20 meV per atom above its competing phases of other formulas, which is within the functional's error, so it is taken as level with them, which narrows the chemical potentials' range or fixes them.", "At a charge of −1 the defect can capture a hole from the valence-band top, which frees 2.60 eV. The atoms then move, by 2.4 amu^½ Å in mass-weighted distance, and give 0.73 eV to phonons, so the emission peaks at 1.87 eV. Of that relaxation, 0.20 eV is the correction for the cell's size, mostly for the ions' polarisation beyond it. The motion and its forces are only those within the cell. By the forces that set off that motion, the phonons' mean energy is 55 meV, and so the Huang–Rhys factor is 13. That makes the band 0.47 eV wide at half its height in the cold, and 0.53 eV at 300 K. The two states' parabolas cross 1.2 eV up, which is the classical barrier to capture without light. Any error in HSE06's gap passes into these energies. This capture is at the level (0/−1), 2.60 eV above the valence-band top and 1.34 eV below the conduction-band bottom. That isn't among the levels above, since the state at a charge of 0 misses being stable by 0.16 eV where it comes nearest. In that state, with one unpaired electron and 62% of the atoms' spin on three Cu and one Zr, it has 6 O at 2.12 to 2.23 Å, where Y had 6 O at 2.28 Å, and lies 0.3 Å off the site. Stiff modes rule the phonons' mean energy, so the Huang–Rhys factor is a lower bound. The hole is taken from its band's edge, though by this method it first traps itself in this crystal, by 0.19 eV, which would lower the zero-phonon line by as much. In our tests in GaN, this method's emission peaks were 0.15 to 0.9 eV too low.", "O₂ is taken as no richer than at 1000 K and 1 bar, and all else is at 0 K. With the Fermi level less than 0.29 eV above the valence-band top its energy is below zero, so it would form until it had pushed the Fermi level back.", "Only the nearest neighbours are listed, so longer bonds may be left out. HSE06 often makes so wide a gap too narrow, by a few tenths of an eV or, in the widest, by over 2 eV, so levels may lie further from one edge or both than is given, and one just inside the true gap may be missed. The edges' error also passes into the formation energies of charged states, and of those with a shallow or localised carrier."]}, "run_times": {"this_property": ["Our DFT code, r²SCAN single point (8 atoms, 98 k-points): 5 s on 4 vCPUs (Intel Xeon 6975P-C).", "Our DFT code, HSE06 single point with band energies (8 atoms, 98 k-points, bands at 2 k-points): 18 s on 16 vCPUs (AMD EPYC).", "Our DFT code, r²SCAN single point with band energies (8 atoms, 192 k-points, bands at 4 k-points): 6 s on 4 vCPUs (AMD EPYC).", "Our DFT code, r²SCAN DFPT Γ-point phonons, permittivity and Born charges with their ground state (8 atoms, 98 k-points, further k-points of its own for the field's response): 65 s on 4 vCPUs (Intel Xeon Platinum 8259CL).", "pydefect, finite-size charge corrections, 8 runs: 2 to 3 s each on 4 vCPUs (AMD EPYC), summing to 19 s.", "Its runs, timed or not, include those on the perfect crystal, and any on an element, but not those behind its hull of competing phases."]}}